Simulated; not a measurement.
{"molecule": "GaMe", "what": "How methylgallium ionises, takes up an electron and breaks into ions, in the gas", "formula": "CH3Ga", "ligands": {"Me": "methyl"}, "about": "Each species is calculated as one molecule in vacuum, in its lowest form found. Molecules are chosen to fill series, and some have never been made.", "series": ["The ions of MMe, in the gas", "The ions of GaX, in the gas", "The ions of GaHₙMe, in the gas", "The ions of GaMeₙ, in the gas", "The ions of GaMeFₙ, in the gas", "The ions of GaMeClₙ, in the gas", "The ions of GaMeBrₙ, in the gas", "The ions of GaMeIₙ, in the gas", "The ions of GaMe(NH2)ₙ, in the gas", "The ions of GaMe(NMe2)ₙ, in the gas", "The ions of GaMe(OH)ₙ, in the gas", "The ions of GaMe(OMe)ₙ, in the gas", "Ions by the loss of Me from MMe, in the gas", "Ions by the loss of X from GaX, in the gas", "Ions by the loss of Me from GaHₙMe, in the gas", "Ions by the loss of Me from GaMeₙ, in the gas", "Ions by the loss of Me from GaMeFₙ, in the gas", "Ions by the loss of Me from GaMeClₙ, in the gas", "Ions by the loss of Me from GaMeBrₙ, in the gas", "Ions by the loss of Me from GaMeIₙ, in the gas", "Ions by the loss of Me from GaMe(NH2)ₙ, in the gas", "Ions by the loss of Me from GaMe(NMe2)ₙ, in the gas", "Ions by the loss of Me from GaMe(OH)ₙ, in the gas", "Ions by the loss of Me from GaMe(OMe)ₙ, in the gas"], "method": {"program": "PySCF 2.15.1, with density fitting. Our own code converges most of its orbitals, by direct minimisation, moves the atoms, and does some of its sums in a faster order.", "structures": "Relaxed in ωB97X-D3(BJ) and def2-TZVP (def2-SVP on C and H past 12 atoms), with core potentials beyond Kr, and with diffuse s and p functions for an anion. Differences of its forces gave the harmonic vibrations. Hirshfeld's charges and spins rest on spherical, spin-restricted Hartree–Fock atoms in their ground configurations, with fractional fillings.", "search": "A neutral's shapes, conformers and spins were searched with the learned potential OrbMol-v2, and then with DFT. Each ion was relaxed in its likely spins, first in def2-SVP, from the neutral's structure, from forms that the potential proposed and, with up to 8 atoms, from stretched and bent ones. It's the lowest form that any start reached, even if its bonds changed. Other isomers weren't searched for, and may lie lower.", "energies": "Differences of single points on those structures, with all electrons and scalar relativity (X2C), in x2c-TZVPPall with diffuse s, p and d functions (on H, x2c-TZVPall with a diffuse s). Each electronic state is the lowest found in ωB97X-D3(BJ), and the other methods start from it. Open shells are unrestricted, and so is a singlet where that was found to lower it. The main method is ωB97M-V, whose VV10 term is added after convergence, and B2GP-PLYP is a double hybrid. Each species has the spin that is lowest in ωB97M-V, unless all three other functionals put another lower. PBE0, and r²SCAN more so, tend to spread a hole or an extra electron too widely, which makes such ions too stable. An anion counts only if it holds its electron, in ωB97M-V and at its own structure, since the energy of one that doesn't depends on the basis.", "CCSD(T)": "On BHandHLYP's determinant of the same state, in x2c-QZVPPall with diffuse s to f functions (on H, x2c-TZVPPall with diffuse s and p). The empty orbitals are cut to the natural ones with fillings over about 10⁻⁴, and MP2 adds the rest. The valence is correlated, with the outer core of groups 1 to 12 and the filled d shell of groups 13 and 14. It isn't extrapolated to a complete basis.", "shared_terms": "Every method's value includes the same spin–orbit shift, from two-component X2C with Boettger's screening, in a split-valence basis, with 30% exact and 70% non-collinear Slater exchange, whose spin part is scaled where a transition metal's spin would otherwise change. In tests that scaling itself lowered a state by up to 0.14 eV (2% of an ionisation energy), and which states had it isn't recorded. The shift can also miss much of a degenerate level's lowering, which matters most in small radicals of heavy metals. Adiabatic values and thresholds are for 0 K, with the same unscaled zero-point energies. Vertical ones have none. An affinity is positive where the anion lies below the neutral.", "neutrals_whose_search_was_refined_in_PBE0-D3(BJ)_in_dft": ["GaMe", "CH3"]}, "checks_against_measurements": ["On 58 measured vertical ionisation energies of main-group molecules (all closed-shell, and mostly halides, hydrides and organics), ωB97M-V is off by a mean of 0.14 eV (1.3%), which passes the limit of 3% that was set beforehand, as do its trends. Its mean signed error is -0.7%, and its largest is 0.64 eV. Its differences between related molecules are 8% off, and 123 of the 123 that are clearly not zero have the right sign. The other methods' mean errors are PBE0-D3(BJ) 2.6% on 58, r²SCAN-D4 3.9% on 58, B2GP-PLYP-D3(BJ) 1.5% on 58, CCSD(T) 0.8% on 57.", "On 34 measured adiabatic ionisation energies of main-group molecules (mostly small hydrides, halides and alkyls, and none of Ga, In, Sn or Zn), ωB97M-V is off by a mean of 0.16 eV (1.6%), which passes the limit of 3% that was set beforehand, as do its trends. It had no case like this one, so this counts as unchecked.", "On 16 measured thresholds of dissociative ionisation (of halomethanes, three hydrides and three carbonyls), ωB97M-V is off by a mean of 0.25 eV (2.1%), which passes the limit of 3% that was set beforehand, as do its trends. It had no case like this one, so this counts as unchecked.", "Vertical affinities and the other thresholds have no check of their own."], "check_of_the_search": "120 of these molecules, of up to 25 atoms, were drawn at random and calculated again from other starts, with twice the search. Of 63 main-group ones, 59 kept their ionisation energies and adiabatic affinity within 0.05 eV (about 0.5% of an ionisation energy), and in 1 a value changed by over 0.2 eV or only one search found the ion. Of 57 with a transition metal, 54 kept their ionisation energies and adiabatic affinity within 0.05 eV (about 0.5% of an ionisation energy), and in none a value changed by over 0.2 eV or only one search found the ion.", "check_in_a_second_code": "Psi4 1.11 repeated ωB97M-V's single points for 56 small molecules drawn at random, from its own first guess and with no search for the electronic state. Of 99 adiabatic ionisation energies and affinities, 88 agree within 0.02 eV (about 0.2% of an ionisation energy, or 1% of an affinity), and 9 differ by over 0.1 eV. In 8 of those Psi4's total energies are the higher, as they would be if it stopped in a higher state. The median difference is 0.3 meV. ", "doubts": ["One determinant may give only part of the spin–orbit lowering of the free Ga⁻, so thresholds that produce it may be too high."], "ionisation": {"vertical_ionisation_energy": {"eV": {"ωB97M-V": 7.93, "PBE0-D3(BJ)": 7.83, "r²SCAN-D4": 7.84, "B2GP-PLYP-D3(BJ)": 7.88, "CCSD(T)": 8.0}, "agreement": "They agree on its sign, and span 0.17 eV (2% of ωB97M-V's).", "of_which_eV": {"spin–orbit": 0.0}}, "adiabatic_ionisation_energy": {"eV": {"ωB97M-V": 7.82, "PBE0-D3(BJ)": 7.72, "r²SCAN-D4": 7.72, "B2GP-PLYP-D3(BJ)": 7.76, "CCSD(T)": 7.89}, "agreement": "They agree on its sign, and span 0.17 eV (2% of ωB97M-V's).", "of_which_eV": {"zero-point": 0.02, "spin–orbit": 0.0}}, "the_ion's_relaxation_from_the_neutral's_structure_in_ωB97M-V_eV": -0.13, "the_orbital_that_is_emptied_in_ωB97M-V": {"percent_on": {"C 2p": 34, "Ga 4s": 29, "Ga 4p": 25, "C 2s": 4, "beyond the free atoms' filled and partly filled shells": 5}, "rms_radius_Å": 1.8, "without_that_electron_it_is_a": "doublet"}}, "attachment": {"notes": ["At the neutral's structure, GaMe⁻ isn't bound in these calculations, so no vertical affinity is given.", "No form of GaMe⁻ was found that holds its electron and lies less than 1 eV above GaMe, in ωB97X-D3(BJ) and without zero-point energy."]}, "breaking": {"a_threshold_is": "The least energy that an electron has to bring, for two parts at rest in their lowest forms. An ion can appear later than that, since no barrier or rate of breaking is calculated, and attachment happens only at the molecule's resonances, which aren't calculated either. A negative threshold means that the step gives out energy. To break a bond into neutrals or an ion pair, an electron usually has to excite the molecule first, which can take several eV more than the energy given. Only the breaks that are listed were calculated, and another, such as one within a ligand or the loss of H2 or HX, may need less.", "breaks": [{"parts": [{"species": "Ga", "name": "gallium atom", "spins": {"Ga": "doublet", "Ga⁺": "singlet", "Ga⁻": "triplet"}, "in_ωB97M-V_eV": {"adiabatic ionisation energy": 5.92, "adiabatic electron affinity": 0.18}}, {"species": "CH3", "name": "methyl radical", "spins": {"CH3": "doublet", "CH3⁺": "singlet", "CH3⁻": "singlet"}, "in_ωB97M-V_eV": {"adiabatic ionisation energy": 9.74, "adiabatic electron affinity": 0.05}}], "thresholds": [{"bond dissociation energy at 0 K": "GaMe → Ga + CH3", "eV": {"ωB97M-V": 2.67, "PBE0-D3(BJ)": 2.61, "r²SCAN-D4": 2.49, "B2GP-PLYP-D3(BJ)": 2.63, "CCSD(T)": 2.66}, "agreement": "They agree on its sign, and span 0.18 eV (7% of ωB97M-V's).", "of_which_eV": {"zero-point": -0.1, "spin–orbit": -0.07}}, {"dissociative ionisation": "e⁻ + GaMe → Ga⁺ + CH3 + 2 e⁻", "eV": {"ωB97M-V": 8.59, "PBE0-D3(BJ)": 8.64, "r²SCAN-D4": 8.66, "B2GP-PLYP-D3(BJ)": 8.58, "CCSD(T)": 8.64}, "agreement": "They agree on its sign, and span 0.08 eV (1% of ωB97M-V's).", "of_which_eV": {"zero-point": -0.1, "spin–orbit": 0.0}, "dissociation_energy_of_GaMe⁺_into_these_in_ωB97M-V_eV": 0.77}, {"dissociative ionisation": "e⁻ + GaMe → Ga + CH3⁺ + 2 e⁻", "eV": {"ωB97M-V": 12.41, "PBE0-D3(BJ)": 12.6, "r²SCAN-D4": 12.65, "B2GP-PLYP-D3(BJ)": 12.41, "CCSD(T)": 12.47}, "agreement": "They agree on its sign, and span 0.24 eV (2% of ωB97M-V's).", "of_which_eV": {"zero-point": -0.06, "spin–orbit": -0.07}, "dissociation_energy_of_GaMe⁺_into_these_in_ωB97M-V_eV": 4.59}, {"dissociative attachment": "e⁻ + GaMe → Ga⁻ + CH3", "eV": {"ωB97M-V": 2.49, "PBE0-D3(BJ)": 2.27, "r²SCAN-D4": 2.07, "B2GP-PLYP-D3(BJ)": 2.46, "CCSD(T)": 2.41}, "agreement": "They agree on its sign, and span 0.42 eV (17% of ωB97M-V's).", "of_which_eV": {"zero-point": -0.1, "spin–orbit": -0.02}}, {"dissociative attachment": "e⁻ + GaMe → Ga + CH3⁻", "eV": {"ωB97M-V": 2.62, "PBE0-D3(BJ)": 2.68, "r²SCAN-D4": 2.62, "B2GP-PLYP-D3(BJ)": 2.68, "CCSD(T)": 2.61}, "agreement": "They agree on its sign, and span 0.07 eV (3% of ωB97M-V's).", "of_which_eV": {"zero-point": -0.14, "spin–orbit": -0.07}}, {"ion pair": "e⁻ + GaMe → Ga⁺ + CH3⁻ + e⁻", "eV": {"ωB97M-V": 8.53, "PBE0-D3(BJ)": 8.72, "r²SCAN-D4": 8.79, "B2GP-PLYP-D3(BJ)": 8.63, "CCSD(T)": 8.59}, "agreement": "They agree on its sign, and span 0.26 eV (3% of ωB97M-V's).", "of_which_eV": {"zero-point": -0.14, "spin–orbit": 0.0}}]}], "notes": ["In ωB97M-V the lowest dissociative ionisation here is e⁻ + GaMe → Ga⁺ + CH3 + 2 e⁻, at 8.59 eV. It's the lowest in the other methods too.", "In ωB97M-V the lowest dissociative attachment here is e⁻ + GaMe → Ga⁻ + CH3, at 2.49 eV. It's the lowest in the other methods too."]}, "structures": [{"species": "GaMe", "spin": "singlet", "in_ωB97X-D3(BJ)": {"parts": [{"part": "Ga", "count": 1, "Hirshfeld_charge_e": 0.23}, {"part": "Me", "count": 1, "distances_Å": {"Ga–C": 2.027}, "Hirshfeld_charge_e": -0.23}], "zero_point_energy_eV": 0.918, "harmonic_wavenumbers_cm⁻¹": "490 491 508 1200 1441 1441 3022 3106 3106", "atoms_Å": "Ga 0.000 0.000 0.000; C 1.150 -0.865 -1.428; H 0.826 -0.570 -2.433; H 2.203 -0.575 -1.320; H 1.100 -1.959 -1.370"}}, {"species": "GaMe⁺", "spin": "doublet", "⟨S²⟩_in_ωB97M-V": 0.76, "starts_relaxed": {"by the learned potential": 10, "by DFT": 3}, "in_ωB97X-D3(BJ)": {"parts": [{"part": "Ga", "count": 1, "Hirshfeld_charge_e": 0.81, "Hirshfeld_spin": 0.53}, {"part": "Me", "count": 1, "distances_Å": {"Ga–C": 2.074}, "Hirshfeld_charge_e": 0.19, "Hirshfeld_spin": 0.47}], "zero_point_energy_eV": 0.934, "harmonic_wavenumbers_cm⁻¹": "349 654 654 1115 1407 1407 3065 3207 3207", "atoms_Å": "Ga 0.000 0.000 0.000; C 1.180 -0.865 -1.470; H 0.776 -0.467 -2.401; H 2.188 -0.523 -1.235; H 1.026 -1.936 -1.335"}}], "run_times": ["ωB97X-D3(BJ) relaxations of a neutral species, with its vibrations, and its single points in four functionals and with spin–orbit coupling, and its ions at that structure, its Hartree–Fock orbitals and its dipole in small fields, in PySCF, 3 runs (1 to 5 atoms): 35 to 78 s each on 4 vCPUs (AMD EPYC).", "CCSD(T) in a quadruple-zeta basis, in PySCF, 8 runs (1 to 5 atoms): 9 to 60 s each on 4 vCPUs (AMD EPYC).", "search over the ions' shapes, conformers and spins, with the learned potential OrbMol-v2, 2 runs (4 to 5 atoms): 17 to 24 s each on 4 vCPUs (AMD EPYC).", "ωB97X-D3(BJ) relaxations of a cation, with its vibrations, and its single points in four functionals and with spin–orbit coupling, in PySCF, 3 runs (1 to 5 atoms): 10 to 99 s each on 4 vCPUs (AMD EPYC).", "ωB97X-D3(BJ) relaxations of an anion, in PySCF (5 atoms): 48 s on 4 vCPUs (AMD EPYC).", "ωB97X-D3(BJ) relaxations of an anion, with its vibrations, and its single points in four functionals and with spin–orbit coupling, in PySCF, 2 runs (1 to 4 atoms): 19 to 29 s each on 4 vCPUs (AMD EPYC)."]}